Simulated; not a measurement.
{"guest": "B", "face": "Ru(10-10)", "about": "B on the face and between the atoms under it. That bears on whether it gathers at the face of a growing film of Ru, or is buried in it.", "coverage": "1 B atom in the cell, or 1.4 on each nm²", "method": "Plane-wave PAW DFT in VASP 6.6.1, with its usual datasets at 450 eV. rev-vdW-DF2 made the structures, from the proposals of the learned potential PET-MAD. RPBE, BEEF-vdW and r²SCAN+rVV10 are single points on those, with all lengths scaled to each one's own lattice. The face is an ideal one, in a small cell with no other defect, and energies are electronic unless they say otherwise. The slab is Ru60, 10.0 Å thick with its lowest 18 atoms held, in a cell of 0.69 nm² by 23.7 Å. Its k-mesh is 3×3 for structures and 4×4 shifted for energies, which are extrapolated from a Gaussian smearing of 0.2 eV, and have a dipole correction. The slab's runs have no spin, and each state was tested for a magnet from one start in rev-vdW-DF2. Against rev-vdW-DF2's, lengths are +0.9% in RPBE, +0.8% in BEEF-vdW, -0.3% in r²SCAN+rVV10. A depth is measured from the surface that a ball of radius 4 Å traces as it rolls over the film's nuclei. An atom is on the face where that is negative, shallow down to 2.15 Å, and deep from there to 4.3 Å.", "search": "PET-MAD relaxed 94 starts of the atom, on the face and under it, and found 6 minima that leave the other atoms on their sites. DFT relaxed the lowest few of each zone, and also started in up to three shallow holes where PET-MAD has no minimum. A zone's state is the lowest that ended there. Any structure in which whole planes of the film had slid was set aside, even if lower, since these values are for the unfaulted film. PET-MAD then tried 6 bands between near minima, and 48 pushes of the atom. A top is the highest saddle that DFT converged on the lowest route that was found between two states, and was followed down on both sides. A route may begin at any site on the face whose depth is less than −0.8 Å, since moves along the face are taken to be easier. A lower state or route may exist, and a hop this near the face needn't have the bulk's barrier. Last, as a test, each buried state with a film atom over 0.6 Å off its clean site was shaken at random, by about 0.08 Å an atom, and relaxed again. One such shake can miss an unstable state.", "known_errors": ["Our check against measurements, mostly quoted ones, had only lone atoms in pure metals, with no halogen and only two on a lattice site. It added the interstitials' zero-point energies. For the deepest H's energy against the enthalpy of solution in the bulk, in 14 cases (H), rev-vdW-DF2 was off by a mean 0.11 eV (24% of their mean size), and by 21% in the changes between them, which met our mark. The first figure is 42% in RPBE, 52% in BEEF-vdW and 23% in r²SCAN+rVV10. For the face's state against the deepest, beside the enthalpy of segregation, in 15 cases (C, S, Si and H), rev-vdW-DF2 was off by a mean 0.29 eV (23% of their mean size), and by 56% in the changes between them, which missed our mark. The first figure is 25% in RPBE, 25% in BEEF-vdW and 30% in r²SCAN+rVV10. Those on a lattice site were off by 0.70 eV (50%) and 0.75 eV (79%), against measurements that we had marked beforehand as weak.", "For the barriers against measured ones, most of which are of diffusion in the bulk and were set beside the inner hop's, in 15 cases (C, H, N and O), rev-vdW-DF2 was off by a mean 0.24 eV (18% of their mean size), and by 34% in the changes between them, which missed our mark. The first figure is 17% in RPBE, 19% in BEEF-vdW and 19% in r²SCAN+rVV10.", "In random samples, the differences between a case's states and tops moved by a mean 0.01 eV (1% of their mean size) and at most 0.10 eV, in 174 cases, with two more k-points each way in rev-vdW-DF2. Lone atoms' formation energies then moved by a mean 0.01 eV (1% of their mean size) and at most 0.14 eV, in 171 cases. The Bader charges' grid wasn't tested.", "Our DFT code, a second code with its own datasets, differed on the energies between states and tops by a mean 0.02 eV (1% of their mean size) and at most 0.14 eV, in 122 cases, and in r²SCAN+rVV10 by a mean 0.02 eV (1% of their mean size) and at most 0.15 eV, in 122 cases. It didn't repeat the formation energies.", "On lattice sites, a larger slab moved those differences in rev-vdW-DF2 by a mean 0.11 eV (13% of their mean size) and at most 0.53 eV, in 18 cases, and the formation energies by a mean 0.09 eV (5% of their mean size) and at most 0.59 eV, in 20 cases.", "Between the atoms, a larger slab moved those differences in rev-vdW-DF2 by a mean 0.08 eV (4% of their mean size) and at most 0.37 eV, in 9 cases, and the formation energies by a mean 0.05 eV (4% of their mean size) and at most 0.20 eV, in 9 cases.", "With three times the starts, on the same potential, 1 of 119 states and 1 of 15 tops were new or over 0.05 eV lower."], "states": {"on the face": {"formation_energy_eV": {"from": "BH3 less 3/2 H2, in the gas", "rev-vdW-DF2": -1.35, "RPBE": -1.09, "BEEF-vdW": -1.1, "r²SCAN+rVV10": -1.41, "range": "0.32 eV, 26% of their mean size", "signs": "agree"}, "in_rev-vdW-DF2": {"depth_Å": -1.29, "height_over_the_clean_face's_outermost_atoms_Å": 0.76, "nearest_neighbours_Å": {"Ru": [2.06, 2.06, 2.19, 2.19]}, "bader_charge_e": -0.05, "largest_move_of_a_film_atom_Å": 0.11, "strain_energy_of_the_film_without_its_guests_on_the_structures_mesh_eV": 0.18, "wavenumbers_cm-1": "354 434 547", "it_and_its_neighbours_Å": "B 0.00 0.00 0.76; Ru 1.47 0.00 -0.68; Ru -1.47 0.00 -0.68; Ru 0.00 -2.07 0.05; Ru 0.00 2.07 0.05"}}, "shallow": {"formation_energy_eV": {"from": "BH3 less 3/2 H2, in the gas", "rev-vdW-DF2": -0.65, "RPBE": -0.49, "BEEF-vdW": -0.57, "r²SCAN+rVV10": -0.62, "range": "0.16 eV, 27% of their mean size", "signs": "agree"}, "energy_over_that_on_the_face_eV": {"rev-vdW-DF2": 0.7, "RPBE": 0.6, "BEEF-vdW": 0.53, "r²SCAN+rVV10": 0.79, "range": "0.26 eV, 40% of their mean size", "signs": "agree"}, "in_rev-vdW-DF2": {"depth_Å": 0.36, "height_over_the_clean_face's_outermost_atoms_Å": -0.57, "nearest_neighbours_Å": {"Ru": [1.97, 2.15, 2.16, 2.22, 2.23]}, "bader_charge_e": 0.16, "largest_move_of_a_film_atom_Å": 1.22, "strain_energy_of_the_film_without_its_guests_on_the_structures_mesh_eV": 2.26, "wavenumbers_cm-1": "373 386 650", "it_and_its_neighbours_Å": "B 0.00 0.00 -0.57; Ru 0.01 -1.33 0.88; Ru -1.36 1.66 -0.70; Ru 1.37 1.66 -0.70; Ru -1.35 -0.48 -2.27; Ru 1.36 -0.48 -2.27"}}, "deep": {"formation_energy_eV": {"from": "BH3 less 3/2 H2, in the gas", "rev-vdW-DF2": -0.03, "RPBE": 0.06, "BEEF-vdW": 0.0, "r²SCAN+rVV10": 0.02, "range": "0.09 eV, of values near zero", "signs": "too near zero to tell"}, "energy_over_that_on_the_face_eV": {"rev-vdW-DF2": 1.32, "RPBE": 1.16, "BEEF-vdW": 1.1, "r²SCAN+rVV10": 1.43, "range": "0.33 eV, 26% of their mean size", "signs": "agree"}, "in_rev-vdW-DF2": {"depth_Å": 3.2, "height_over_the_clean_face's_outermost_atoms_Å": -3.76, "nearest_neighbours_Å": {"Ru": [2.02, 2.02, 2.03, 2.03, 2.03, 2.04]}, "bader_charge_e": -0.01, "largest_move_of_a_film_atom_Å": 0.19, "strain_energy_of_the_film_without_its_guests_on_the_structures_mesh_eV": 0.9, "wavenumbers_cm-1": "648 693 705", "it_and_its_neighbours_Å": "B 0.00 0.00 -3.76; Ru -1.45 -1.10 -4.63; Ru 1.45 -1.10 -4.63; Ru 0.00 -1.10 -2.06; Ru 1.43 1.16 -2.90; Ru -1.43 1.16 -2.90; Ru 0.00 1.15 -5.44"}}}, "barriers": {"rates": "By transition-state theory for one atom, at kT/h over the highest in free energy of the top and the two states, with no tunnelling or count of equivalent paths. Only that atom vibrates, harmonically and as in rev-vdW-DF2, with modes under 50 cm⁻¹ raised to that. At a top it has the two modes across its own motion.", "°C": [200, 300, 400], "from the face to the shallow state": {"route": "PET-MAD had only a detour, so DFT searched from the straight line between the buried state and a near site on the face.", "inward": {"barrier_eV": {"rev-vdW-DF2": 1.5, "RPBE": 1.41, "BEEF-vdW": 1.37, "r²SCAN+rVV10": 1.57, "range": "0.20 eV, 14% of their mean size"}, "rev-vdW-DF2_zero_point_change_to_the_top_eV": -0.01, "rev-vdW-DF2_prefactor_at_300_°C_per_s": "6.4e+12", "log10_rate_constant_per_s": {"rev-vdW-DF2": [-3.0, -0.2, 1.7], "RPBE": [-2.0, 0.6, 2.4], "BEEF-vdW": [-1.7, 0.9, 2.6], "r²SCAN+rVV10": [-3.7, -0.8, 1.2], "range": [2.0, 1.7, 1.4]}}, "outward": {"barrier_eV": {"rev-vdW-DF2": 0.8, "RPBE": 0.8, "BEEF-vdW": 0.84, "r²SCAN+rVV10": 0.78, "range": "0.06 eV, 7% of their mean size"}, "rev-vdW-DF2_zero_point_change_to_the_top_eV": -0.02, "rev-vdW-DF2_prefactor_at_300_°C_per_s": "6.7e+12", "log10_rate_constant_per_s": {"rev-vdW-DF2": [4.5, 6.0, 7.0], "RPBE": [4.4, 5.9, 7.0], "BEEF-vdW": [4.0, 5.6, 6.7], "r²SCAN+rVV10": [4.7, 6.1, 7.1], "range": [0.7, 0.5, 0.4]}}, "top_in_rev-vdW-DF2": {"depth_Å": -0.82, "height_over_the_clean_face's_outermost_atoms_Å": 0.33, "nearest_neighbours_Å": {"Ru": [1.94, 2.0, 2.0]}, "bader_charge_e": 0.22, "largest_move_of_a_film_atom_Å": 0.85, "strain_energy_of_the_film_without_its_guests_on_the_structures_mesh_eV": 1.76, "wavenumbers_cm-1": "442 657", "it_and_its_neighbours_Å": "B 0.00 0.00 0.33; Ru 0.00 -1.93 0.53; Ru -1.43 0.96 -0.69; Ru 1.43 0.96 -0.69"}, "minima_on_its_two_sides_in_rev-vdW-DF2": {"outer": {"is": "on the face", "depth_Å": -1.29, "eV_against_the_top_on_the_structures_mesh": -1.5}, "inner": {"is": "shallow", "depth_Å": 0.36, "eV_against_the_top_on_the_structures_mesh": -0.77}}}, "from the shallow state to the deep state": {"route": "PET-MAD's route has 2 saddles, of which DFT tried the highest 1.", "inward": {"barrier_eV": {"rev-vdW-DF2": 2.55, "RPBE": 2.41, "BEEF-vdW": 2.42, "r²SCAN+rVV10": 2.62, "range": "0.21 eV, 8% of their mean size"}, "rev-vdW-DF2_zero_point_change_to_the_top_eV": 0.01, "rev-vdW-DF2_prefactor_at_300_°C_per_s": "5.6e+12", "log10_rate_constant_per_s": {"rev-vdW-DF2": [-14.5, -9.7, -6.4], "RPBE": [-13.0, -8.5, -5.3], "BEEF-vdW": [-13.1, -8.6, -5.4], "r²SCAN+rVV10": [-15.3, -10.4, -6.9], "range": [2.3, 1.9, 1.6]}}, "outward": {"barrier_eV": {"rev-vdW-DF2": 1.93, "RPBE": 1.85, "BEEF-vdW": 1.86, "r²SCAN+rVV10": 1.98, "range": "0.13 eV, 7% of their mean size"}, "rev-vdW-DF2_zero_point_change_to_the_top_eV": -0.03, "rev-vdW-DF2_prefactor_at_300_°C_per_s": "1.0e+13", "log10_rate_constant_per_s": {"rev-vdW-DF2": [-7.2, -3.6, -1.1], "RPBE": [-6.4, -3.0, -0.6], "BEEF-vdW": [-6.5, -3.0, -0.6], "r²SCAN+rVV10": [-7.8, -4.1, -1.6], "range": [1.4, 1.1, 1.0]}}, "top_in_rev-vdW-DF2": {"depth_Å": 1.98, "height_over_the_clean_face's_outermost_atoms_Å": -2.55, "nearest_neighbours_Å": {"Ru": [1.85, 1.87, 2.02, 2.11]}, "bader_charge_e": 0.54, "largest_move_of_a_film_atom_Å": 0.49, "strain_energy_of_the_film_without_its_guests_on_the_structures_mesh_eV": 2.76, "wavenumbers_cm-1": "493 997", "it_and_its_neighbours_Å": "B 0.00 0.00 -2.55; Ru -1.36 1.08 -3.19; Ru 0.49 -1.73 -2.03; Ru 1.77 0.85 -3.03; Ru 0.34 0.70 -0.60"}, "minima_on_its_two_sides_in_rev-vdW-DF2": {"outer": {"is": "shallow", "depth_Å": 0.76, "eV_against_the_top_on_the_structures_mesh": -2.56}, "inner": {"is": "deep", "depth_Å": 3.2, "eV_against_the_top_on_the_structures_mesh": -2.01}}}}, "notes_on_the_results": {"doubts": ["The shallow state has one of the film's atoms 1.2 Å off its site, so its energy includes that rearrangement."]}, "run_times": ["rev-vdW-DF2 single points on a crystal at several volumes in VASP (2 atoms): 370 s on 16 vCPUs (AMD EPYC).", "RPBE single points on a crystal at several volumes in VASP (2 atoms): 45 s on 16 vCPUs (AMD EPYC).", "BEEF-vdW single points on a crystal at several volumes in VASP (2 atoms): 384 s on 16 vCPUs (AMD EPYC).", "r²SCAN+rVV10 single points on a crystal at several volumes in VASP (2 atoms): 132 s on 16 vCPUs (AMD EPYC).", "a search with the learned potential PET-MAD, 5 runs (60 to 61 atoms): 25 to 915 s each on 16 vCPUs (AMD EPYC, Intel Xeon).", "rev-vdW-DF2 relaxation of a slab in VASP, with the learned potential PET-MAD choosing the steps, 10 runs (60 to 61 atoms): 743 to 2,766 s each on 16 vCPUs (AMD EPYC).", "rev-vdW-DF2 single point on a slab in VASP, with Bader's charges by critic2, 7 runs (60 to 61 atoms): 834 to 2,351 s each on 16 vCPUs (AMD EPYC, Intel Xeon).", "RPBE, BEEF-vdW and r²SCAN+rVV10 single points on a slab in VASP, 6 runs (60 to 61 atoms): 2,669 to 6,572 s each on 16 vCPUs (AMD EPYC, Intel Xeon).", "rev-vdW-DF2 test for spin in VASP (60 atoms): 1,815 s on 16 vCPUs (AMD EPYC).", "rev-vdW-DF2 test for spin, force constants of a guest, and single point without it in VASP, 5 runs (61 atoms): 3,968 to 6,075 s each on 16 vCPUs (AMD EPYC, Intel Xeon).", "rev-vdW-DF2 search for a saddle in VASP, with the learned potential PET-MAD choosing the steps, 2 runs (61 atoms): 2,011 to 4,172 s each on 16 vCPUs (AMD EPYC).", "rev-vdW-DF2 relaxations from a saddle's two sides in VASP, with the learned potential PET-MAD choosing the steps, 2 runs (61 atoms): 4,700 to 8,079 s each on 16 vCPUs (AMD EPYC).", "rev-vdW-DF2 band between two minima in VASP, with the learned potential PET-MAD choosing the steps, 2 runs (61 atoms): 10,218 to 13,866 s each on 32 vCPUs (AMD EPYC, Intel Xeon).", "rev-vdW-DF2 relaxation of a molecule, and its single points in four functionals, in VASP, 2 runs (2 to 4 atoms): 132 to 462 s each on 16 vCPUs (AMD EPYC)."]}